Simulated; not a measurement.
{"formula": "Ba3Bi2O8", "space_group": "R-3m", "property": "point defect", "of": {"defect": "Ba vacancy", "site_is_one_of": [["Ba", "3a", 0, 0, 0], ["Ba", "6c", 0, 0, 0.199]]}, "method": {"name": "r²SCAN supercell at one k-point, searched from several starting structures in PBEsol, corrected for its size, and set against HSE06's band edges", "program": "VASP 6.6.1, with our DFT code for the band edges and the permittivity, and pydefect 0.10.1 for the correction"}, "notes": ["The remaining notes are on the crystal's structure and ground state.", "The gap in r²SCAN is typically 20 to 30% too narrow, by our tests."], "caution": "Some of these results are doubtful; see the notes after them.", "values": {"stable_charges": null, "transition_levels": null, "formation_energy_with_fermi_level_at_valence_band_top_eV": null, "formation_energy_with_fermi_level_in_mid_gap_eV": null}, "structure": {"cell": {"a": 6.215, "c": 21.662}, "sites": [["Ba", "3a", 0, 0, 0], ["Ba", "6c", 0, 0, 0.199], ["Bi", "6c", 0, 0, 0.406], ["O", "6c", 0, 0, 0.3144], ["O", "18h", 0.1579, 0.8421, 0.1024]], "relaxed_in": "r²SCAN", "starting_structure": "a calculated one from the Open Quantum Materials Database"}, "ground_state": {"method": "r²SCAN", "program": "our DFT code", "energy_above_hull_meV_per_atom": 99, "magnetic_order": "none"}, "notes_on_the_results": {"notes": ["The perfect crystal gains by a distortion that a defect or a carrier set off in another calculation, so it is probably unstable at 0 K, and these numbers are for the undistorted form.", "Charges from +2 to −2 were calculated, in a supercell of 52 atoms whose images lie 10.2 Å apart. There, at one mean-value k-point, away from Γ, VASP relaxed eight defect structures with PBEsol, and then, with r²SCAN, the best at each charge that the defect held. A relaxation stops, often at its first step in the second functional, once it is predicted to gain under 4 meV more in the first or 8 meV in the second, and that gain is counted. One that runs out of steps may have up to 50 meV left. The size correction (after Kumagai and Oba) uses a static permittivity taken as 12 to over 200 by axis. In our DFT code's perturbation theory with r²SCAN a polar vibration is imaginary, at 63i cm⁻¹, so the crystal has no static permittivity of its own, and that vibration is taken as real and very soft.", "The band edges are HSE06's, by our DFT code, 2.9 eV apart. Aligned by the mean electrostatic potential, HSE06's valence-band top lies 0.71 eV below r²SCAN's, and its conduction-band bottom 0.36 eV above r²SCAN's, whose gap is 1.86 eV with the supercell's settings. These values leave out spin–orbit coupling, which widens the ground state's gap by 0.02 eV. Unless it is said below, a deep level stays put while those edges move, so its depth changes by that edge's shift.", "The defect's levels aren't settled, since at a charge of 0 and −2 the whole cell rearranged.", "These further numbers aren't settled. A state at a charge of −2 isn't counted, since the whole cell rearranged. r²SCAN has only that state, and so no level. The formation energy in mid-gap is then 1.02 eV, under the conditions of growth that favour the defect most."], "on_the_method": {"known_error": "This sort of defect wasn't checked systematically, but donors' levels deeper than 0.1 eV were 0.4 eV from measured ones on average, and anion vacancies' 0.6 eV; formation energies were 0.5 eV off for Schottky and Frenkel pairs, nearly all in halides, and a like calculation of neutral oxygen vacancies was 0.8 eV off."}}, "run_times": {"this_property": ["Our DFT code, r²SCAN single point (13 atoms, 50 k-points): 4 s on 4 vCPUs (AMD EPYC).", "Our DFT code, HSE06 single point (13 atoms, 50 k-points): 32 s on 16 vCPUs (Intel Xeon).", "Our DFT code, r²SCAN single point with band energies (13 atoms, 108 k-points, bands at 4 k-points): 8 s on 4 vCPUs (Intel Xeon 6975P-C).", "Our DFT code, r²SCAN DFPT Γ-point phonons, permittivity and Born charges with their ground state (13 atoms, 108 k-points, further k-points of its own for the field's response): 48 s on 16 vCPUs (AMD EPYC).", "pydefect, finite-size charge corrections, 6 runs: 2 to 4 s each on 4 vCPUs (Intel Xeon), summing to 17 s.", "Its runs, timed or not, include those on the perfect crystal, and any on an element, but not those behind its hull of competing phases."]}}